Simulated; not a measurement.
{"formula": "Mg2FeIrGe2", "space_group": "Ibam", "property": "Bader charges", "method": {"name": "r²SCAN, with Bader's analysis of the density", "program": "our DFT code", "known_error": "In our tests on over 100 crystals, our DFT code's and VASP's mean charges of an element differed by 0.01 e in the median, and by about 0.3 e at most, in perchlorates, where our DFT code's match a calculation with all the electrons."}, "notes": ["A Bader charge is not an oxidation state: in a salt it's usually smaller, and in an alloy it also counts how the atoms share the space.", "Our own script averages the atoms' charges, and gives any maximum of the density on a bond between two like atoms of a non-metal or metalloid to those atoms.", "Electrons between the atoms, as in an electride, count as an atom's unless the density has a maximum there.", "The values leave out spin–orbit coupling.", "The remaining notes are on the crystal's structure and ground state.", "r²SCAN puts the magnetic metals Cr, Fe and Co too low in energy beside many of their compounds, so one that has been made can seem unstable, most of all where that element is among its competing phases.", "r²SCAN can give a metal moments that are too large, or that the real one lacks, and can choose the wrong order."], "values": {"mean_charges_e": {"Mg": 1.6, "Fe": 0.11, "Ir": -1.33, "Ge": -0.99}, "mean_basin_volumes_Å3": {"Mg": 6.3, "Fe": 13.4, "Ir": 22.2, "Ge": 25.9}}, "structure": {"cell": {"a": 5.532, "b": 12.602, "c": 5.73}, "sites": [["Mg", "8j", 0.2382, 0.3383, 0], ["Fe", "4a", 0, 0, 0.25], ["Ir", "4b", 0.5, 0, 0.25], ["Ge", "8j", 0.2371, 0.1212, 0]], "relaxed_in": "r²SCAN", "starting_structure": "a calculated one from the Alexandria database"}, "ground_state": {"method": "r²SCAN", "program": "our DFT code", "energy_above_hull_meV_per_atom": 76, "magnetic_order": "antiferromagnetic"}, "run_times": {"this_property": ["Our DFT code, r²SCAN single point with Bader charges (24 atoms, 240 k-points, spin-polarised): 96 s on 16 vCPUs (AMD EPYC)."]}}